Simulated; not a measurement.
{"formula": "ZnFe2O4", "space_group": "R3m", "property": "magnetocrystalline anisotropy and orbital moments", "method": {"name": "r²SCAN with spin–orbit coupling, in the projected form, by second variation, without the spins' canting", "program": "dft", "known_error": "On insulators with first-row d³ or high-spin d⁵ ions in our tests, it missed the measured anisotropy by up to 0.35 meV per magnetic atom. On eight of those in the DFT code, second variation missed by up to 0.13 meV, which was half of that crystal's measured value, and gave the wrong sign for one with a tiny anisotropy. r²SCAN has no unique form for spins that can tilt. On 60 random magnets with small cells, in the DFT code but with older PAW data and coarser k-meshes, the spin–orbit part in its multicollinear form, which we trust less, differed from the projected form's by a median of 21%, and had the other sign for 6."}, "notes": ["The anisotropy is for 0 K, and includes the dipolar energy. We haven't tested the orbital moments against measurements.", "The remaining notes are on the crystal's structure and ground state.", "In our tests on oxides, the gap in r²SCAN with a U missed measured ones by 0.5 eV on average, and was about as often too wide as too narrow.", "r²SCAN+U can choose the wrong magnetic order, or give one to a crystal that really has none."], "caution": "Some of these results are doubtful; see the notes after them.", "structure": {"cell": {"a": 5.965, "c": 14.586}, "sites": [["Zn", "3a", 0, 0, 0], ["Zn", "3a", 0, 0, 0.377], ["Fe", "3a", 0, 0, 0.6214], ["Fe", "9b", 0.1686, 0.8314, 0.8316], ["O", "3a", 0, 0, 0.2411], ["O", "3a", 0, 0, 0.7537], ["O", "9b", 0.1556, 0.8444, 0.0891], ["O", "9b", 0.1733, 0.8267, 0.5767]], "relaxed_in": "r²SCAN+U (U = 2.5 eV on Fe)", "starting_structure": "a calculated one from the Materials Project"}, "values": {"anisotropy_constant_MJ_per_m3": -0.26, "anisotropy_energy_meV_per_magnetic_atom": -0.061, "easy_plane_at_right_angles_to": "c", "direction_is_clear_of_the_known_error": false, "field_that_turns_it_out_of_the_plane_T": 0.84, "spin_magnetisation_T": 0.78, "orbital_moments_μB": {"spins along c": {"Fe1": 0.019, "Fe2": 0.015, "O1": 0.003, "O2": 0.003}, "spins along a": {"Fe1": 0.018, "Fe2": 0.016, "O1": 0.002, "O2": -0.001}}}, "measured": ["Measured on ZnFe2O4 (spinel, Fd-3m): saturation magnetisation 0.197 T (film, nanostructure, sputtered, annealed 400 C in air, nanocrystalline, cation-disordered, field in plane).", "Measured on ZnFe2O4 (spinel): saturation magnetisation 0.289 T (film, nanostructure, 300 K, as-sputtered, nanocrystalline, partly amorphous, cation-disordered, field in plane).", "Measured on ZnFe2O4 (spinel, Fd-3m): saturation magnetisation 0.319 T (film, nanostructure, sputtered, annealed 200 C in air, nanocrystalline, cation-disordered, field in plane)."], "ground_state": {"method": "r²SCAN+U", "program": "dft", "energy_above_hull_meV_per_atom": 18, "magnetic_order": "ferrimagnetic"}, "notes_on_the_results": {"notes": ["In the calculated order, spins are parallel out to 3.02 Å, and opposed in all of the Fe1–Fe2 pairs at 3.48 Å and in all at 3.53 Å. An element's sites are numbered as they come in the structure. The real crystal's pattern can be another.", "Spin–orbit coupling is added to the collinear state by second variation. In r²SCAN the spin moments within atomic spheres are Zn2 0.03, Fe1 −3.62, Fe2 3.87, O1 0.36, O2 0.12, O3 0.27 μB. This calculation leaves out the U, so its moments and gap differ from the ground state's. The magnetic atoms are taken to be those of Fe1 and Fe2. Without spin–orbit coupling, and on a rough k-mesh, the gap is about 0.8 eV.", "The spins come out lying in the plane at right angles to c. Along c they cost 0.061 meV per magnetic atom more, so K = −0.260 MJ/m³, to within about 0.001 from the k-points and their smearing. In our tests on insulators semilocal functionals have missed by as much as this K, so which direction is easiest is in some doubt.", "In meV per magnetic atom, the energy along a less that along c is made of +0.021 from spin–orbit coupling in second variation and −0.082 from the dipolar fields between the atoms (without a sample's shape). Half the change in each element's spin–orbit energy is Zn −0.001, Fe +0.020, O +0.001. That splits what two elements cause together equally between them, and would add up to the first part if second order were exact.", "Orbital moments are means over a site's atoms, projected on orthogonalised (Löwdin) atomic orbitals, in second variation, and positive where parallel to the atom's spin.", "As a magnet it has no easy axis, and so no magnetic hardness.", "The dipolar part is summed over the spin density of the run without spin–orbit coupling. It leaves out each atom's field on itself, taking an atom to be all the points that lie nearest to it. With touching spheres as the atoms, it would be −0.079 meV per magnetic atom, in place of −0.082.", "In its projected form, r²SCAN sees the spin density only along the direction that is being tested, so a tilt of the spins away from that direction has no exchange field. Symmetry lets the spins cant when they lie along some of these directions. The projected form leaves out the energy of that canting, which can exceed the whole anisotropy, and reverse its sign. Second variation in the multicollinear form, which includes canting but can also give an ion a false anisotropy, above all one of spin ½, would make the whole energy along a less that along c −0.047 meV per magnetic atom, in place of −0.061.", "The finest k-mesh has 1,000 points, with a smearing of 0.05 eV. The directions are compared by their free energies at that smearing. The PAW data and the cutoff, of 594 eV, are the defaults of the DFT code.", "The remaining notes are on the crystal's structure and ground state.", "The crystal lies 18 meV per atom above another structure of this formula, one from the Materials Project in space group Fd-3m."]}, "run_times": {"this_property": ["r²SCAN single point, 2 runs (14 atoms, spin-polarised): 12 s (4×4×4 k-mesh) and 14 s (5×5×5 k-mesh) on 4 vCPUs (Intel Xeon).", "NumPy and SciPy, dipolar sum over the spin density: 8 s on 4 vCPUs (Intel Xeon).", "r²SCAN single point with force-theorem magnetic anisotropy, continued from the converged state, 2 runs (14 atoms, 5×5×5 k-mesh, 10×10×10 k-mesh for the non-self-consistent bands, spin-polarised): 2.3 to 2.9 min each on 4 vCPUs (Intel Xeon).", "Together these used 23 vCPU-minutes."]}}